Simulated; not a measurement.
{"formula": "V4Mn3Rh", "space_group": "P4/mmm", "property": "magnetic ordering temperature, exchange couplings and magnons", "method": {"name": "r²SCAN linear response, with a classical Monte Carlo", "program": "The DFT code and UppASD 6.0.2"}, "notes": ["The spins are turned slightly, with all the electrons free to relax, and the energy is mapped on E = −Σ J e·e over pairs of unit vectors, so a positive J favours parallel spins.", "In a ferrimagnet the Curie–Weiss temperature describes only the susceptibility far above the transition, and says little about the transition itself.", "The Curie–Weiss temperature is much rougher than an ordering temperature, and can have the wrong sign where couplings compete.", "A coupling's neighbours are the number of such pairs that an atom of its first site has, on average.", "An element's sites are numbered as they come in the structure.", "The remaining notes are on the crystal's structure and ground state.", "r²SCAN can give a metal moments that are too large, or that the real one lacks, and can choose the wrong order.", "r²SCAN's large moments on V made several metals' volumes over 5% too large in our tests."], "caution": "Some of these results are doubtful; see the notes after them.", "values": {"curie_temperature_K": 2360, "mean_field_temperature_K": 3090, "curie_weiss_temperature_K": -4440, "model_keeps_the_order": true, "magnon_bandwidth_meV": 787, "mean_spins_with_what_they_induce_μB": {"V": 2.14, "Mn1": 2.71, "Mn2": 2.76, "Mn3": 2.74}, "chief_couplings": [{"pair": "V–Mn1", "distance_Å": 2.59, "neighbours": 2, "spins": "opposed", "J_meV": -135.8}, {"pair": "V–Mn3", "distance_Å": 2.59, "neighbours": 2, "spins": "opposed", "J_meV": -117.9}, {"pair": "V–Mn2", "distance_Å": 2.61, "neighbours": 2, "spins": "opposed", "J_meV": -95.0}, {"pair": "V–Mn2", "distance_Å": 4.98, "neighbours": 4, "spins": "opposed", "J_meV": -12.7}, {"pair": "V–Mn2", "distance_Å": 4.98, "neighbours": 2, "spins": "opposed", "J_meV": -7.4}, {"pair": "V–V", "distance_Å": 2.98, "neighbours": 1, "spins": "parallel", "J_meV": -47.5}, {"pair": "V–V", "distance_Å": 3.0, "neighbours": 4, "spins": "parallel", "J_meV": -16.3}, {"pair": "V–V", "distance_Å": 5.23, "neighbours": 2, "spins": "parallel", "J_meV": 19.9}, {"pair": "V–V", "distance_Å": 5.23, "neighbours": 2, "spins": "parallel", "J_meV": 11.0}, {"pair": "Mn1–Mn3", "distance_Å": 3.0, "neighbours": 4, "spins": "parallel", "J_meV": -13.3}, {"pair": "Mn2–Mn3", "distance_Å": 4.26, "neighbours": 8, "spins": "parallel", "J_meV": -14.0}]}, "structure": {"cell": {"a": 4.238, "c": 6.044}, "sites": [["V", "4i", 0, 0.5, 0.2465], ["Mn", "1a", 0, 0, 0], ["Mn", "1b", 0, 0, 0.5], ["Mn", "1c", 0.5, 0.5, 0], ["Rh", "1d", 0.5, 0.5, 0.5]], "relaxed_in": "r²SCAN", "starting_structure": "a calculated one from the Alexandria database"}, "ground_state": {"method": "r²SCAN", "program": "dft", "energy_above_hull_meV_per_atom": 57, "magnetic_order": "ferrimagnetic"}, "notes_on_the_results": {"notes": ["Its ordering temperature is far above any that has been measured, so it is probably much too high.", "In this calculation it is a metal.", "All of one atom's couplings add up to: V +724, Mn1 +1000, Mn2 +758, Mn3 +875 meV. In such a sum each counts as positive where it favours this order. The model fades them out between 12 and 24 Å, and each sum is of the faded ones, though the chief couplings are given whole. In the model, parallel spins lie 960 meV per spin above this order, with the structure held.", "In the model this order is stable against every small turn, so no spiral, canting or other order lies lower.", "The magnons are from linear spin-wave theory without anisotropy, and the long waves' energy doesn't go as the square of their wavevector, so no stiffness is given for them. The higher magnons would be broadened by the electrons' spin flips.", "The response is on a k-mesh of 864 points, with a smearing of 0.1 eV.", "A metal's distant couplings converge slowly. In our test on 142 metals of up to 16 atoms, by the force theorem, a k-mesh 1.5 times as fine, with the couplings faded out by 36 Å, changed the mean-field temperature by a median 1%. It changed those stiffnesses and magnon speeds that we would give as values by a median 3%, and one in ten by over 14%, and it reversed the order's stability against small turns in 9 of the metals."]}, "run_times": {"this_property": ["r²SCAN single point (8 atoms, 150 k-points, spin-polarised, light settings): 9 s on 4 vCPUs (Intel Xeon).", "r²SCAN single point with exchange couplings (8 atoms, 864 k-points, spin-polarised): 27 min on 4 vCPUs (Intel Xeon).", "UppASD, classical Heisenberg Monte Carlo temperature scan with the model's ground state and spin waves (7 spins and 13,107 couplings per cell, supercells of some thousands of spins): 15 min on 4 vCPUs (AMD EPYC).", "Together these used 2.8 vCPU-hours."]}}